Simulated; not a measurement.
{"formula": "Nb14FePt", "space_group": "P4/mmm", "property": "Bader charges", "method": {"name": "r²SCAN, with Bader's analysis of the density", "program": "our DFT code", "known_error": "In our tests on over 100 crystals, our DFT code's and VASP's mean charges of an element differed by 0.01 e in the median, and by about 0.3 e at most, in perchlorates, where our DFT code's match a calculation with all the electrons."}, "notes": ["Sites are numbered by element in the order of the structure's list, and are given only where an element's atoms differ by 0.05 e or more.", "A Bader charge is not an oxidation state: in a salt it's usually smaller, and in an alloy it also counts how the atoms share the space.", "Our own script averages the atoms' charges, and gives any maximum of the density on a bond between two like atoms of a non-metal or metalloid to those atoms.", "Electrons between the atoms, as in an electride, count as an atom's unless the density has a maximum there.", "The values leave out spin–orbit coupling.", "The remaining notes are on the crystal's structure and ground state.", "r²SCAN puts the magnetic metals Cr, Fe and Co too low in energy beside many of their compounds, so one that has been made can seem unstable, most of all where that element is among its competing phases.", "r²SCAN can give a metal moments that are too large, or that the real one lacks, and can choose the wrong order."], "values": {"mean_charges_e": {"Nb": 0.18, "Fe": -0.67, "Pt": -1.86}, "charges_of_unlike_sites_e": {"Nb1": -0.11, "Nb2": 0.04, "Nb3": 0.06, "Nb4": 0.1, "Nb5": 0.29}, "mean_basin_volumes_Å3": {"Nb": 17.0, "Fe": 16.0, "Pt": 23.0}}, "structure": {"cell": {"a": 6.514, "c": 6.541}, "sites": [["Nb", "1a", 0, 0, 0], ["Nb", "1c", 0.5, 0.5, 0], ["Nb", "2e", 0, 0.5, 0.5], ["Nb", "2f", 0, 0.5, 0], ["Nb", "8r", 0.2471, 0.2471, 0.2525], ["Fe", "1b", 0, 0, 0.5], ["Pt", "1d", 0.5, 0.5, 0.5]], "relaxed_in": "r²SCAN", "starting_structure": "a calculated one from the Alexandria database"}, "ground_state": {"method": "r²SCAN", "program": "our DFT code", "energy_above_hull_meV_per_atom": 29, "magnetic_order": "ferromagnetic"}, "run_times": {"this_property": ["Our DFT code, r²SCAN single point with Bader charges (16 atoms, 768 k-points, spin-polarised): 93 s on 16 vCPUs (AMD EPYC)."]}}